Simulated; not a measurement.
{"formula": "GeSiSe3", "space_group": "C2/m", "property": "doping limits", "method": {"name": "r²SCAN+rVV10 supercells of the charged native defects, at one k-point, corrected for their size, and set against HSE06's band edges", "program": "VASP 6.6.1, with our DFT code for the band edges and the permittivity, and pydefect 0.10.1 for the correction", "known_error": "Where two crystals' limits differed by 0.75 eV or more, the one with the lower value had reached the higher measured carrier density in 26 of 26 p-type pairs, mostly against three oxides, and 36 of 47 n-type ones, and in wide gaps the limits can be too hopeful by 0.7 eV or more."}, "notes": ["A limit is the Fermi level at which the first of these native defects costs nothing, and says nothing of whether a dopant dissolves or is shallow."], "caution": "Some of these results are doubtful; see the notes after them.", "values": {"host_band_gap_eV": 1.54, "p_type_limit_above_valence_band_eV": null, "n_type_limit_below_conduction_band_eV": 0.61, "growth_for_these_limits": "the best for each doping"}, "structure": {"cell": {"a": 11.943, "b": 3.627, "c": 11.646, "beta": 91.08}, "sites": [["Ge", "4i", 0.101, 0, 0.1245], ["Si", "4i", 0.3911, 0, 0.296], ["Se", "4i", 0.1478, 0, 0.5868], ["Se", "4i", 0.312, 0, 0.1205], ["Se", "4i", 0.4155, 0, 0.7193]], "relaxed_in": "r²SCAN+rVV10", "starting_structure": "a calculated one from the Alexandria database"}, "ground_state": {"method": "r²SCAN+rVV10", "program": "our DFT code", "energy_above_hull_meV_per_atom": 63, "magnetic_order": "none"}, "notes_on_the_results": {"notes": ["The limits are from vacancies of Ge, Si and Se; interstitial Ge, Si and Se; the antisites Se on Si, Se on Ge, Si on Ge, Si on Se, Ge on Se and Ge on Si. Net charges are in brackets, with any spin. With its electrons paired, each is taken at its usual charges. Unpaired electrons are tried where one of those states has a level for them. A listed state needn't be the defect's stable one anywhere in the gap, and at a high charge may include carriers that the host traps beside it. The supercell has 50 atoms, and its images lie 10.9 Å apart. There, at one mean-value k-point, away from Γ, VASP relaxed 44 defect structures with PBEsol, and then, with r²SCAN+rVV10, each defect's best at each charge that it held. A relaxation stops, often at its first step in the second functional, once it is predicted to gain under 4 meV more in the first or 8 meV in the second, and that gain is counted. One that runs out of steps may have up to 50 meV left. The size correction (after Kumagai and Oba) uses a static permittivity of 7.3 to 11.8 by axis.", "Aligned by the mean electrostatic potential, HSE06's valence-band top lies 0.28 eV below r²SCAN+rVV10's, and its conduction-band bottom 0.21 eV above r²SCAN+rVV10's, whose gap is 1.05 eV with the supercell's settings. The chemical potentials are bounded by the crystal's competing phases, calculated in our DFT code with r²SCAN+rVV10 at 0 K. Any lower form of its own formula is ignored. These energies put the crystal 63 meV per atom above its competing phases of other formulas, so it is taken as level with them, which narrows the chemical potentials' range or fixes them. No growth is in equilibrium with so unstable a crystal. Its own atoms' chemical potentials are on average 0.06 eV higher than those that are used, and one element's may be many times that, which could shift a limit either way.", "p-type limit: not settled, since the whole cell rearranged around one form of the Se vacancy (2+), interstitial Si (4+), interstitial Ge (4+) and one form of interstitial Ge (2+), which might pin first. The structures that did settle put it at −0.61 eV or more, counted from the valence-band top into the gap. Only with the Fermi level at that value would interstitial Ge (2+) cost nothing. This is with chemical potentials, counted from the elements at 0 K, of −0.07 eV for Ge, −0.67 eV for Si and −0.42 eV for Se, in equilibrium with solid GeSe from Alexandria, solid SiSe₂ (structure by analogy) and solid GeSe₂ from the Materials Project. The limit depends on how stable solid GeSe really is, for which only a predicted structure was used.", "In that growth, with the Fermi level at the valence-band top, the formation energies, in the order in which the donors would pin it, are 1.21 eV for interstitial Ge (2+), 1.64 eV for the Se vacancy (2+), 2.17 eV for Si on Ge (2+), 2.39 eV for Se on Ge (2+), 2.52 eV for interstitial Si (2+), 1.54 eV for Si on Ge (+, spin 1/2), 2.01 eV for Se on Ge (+, spin 1/2), 2.06 eV for interstitial Ge (+, spin 1/2), 2.07 eV for the Se vacancy (+, spin 1/2) and 3.33 eV for interstitial Si (+, spin 1/2). Where a defect costs more at a greater charge, by these energies it never takes that charge with the Fermi level in the gap. For a lower form of interstitial Si (2+) there is only a rough estimate from PBEsol, by which it would pin the Fermi level later. Interstitial Ge (2+) has 6 Se at 2.81 to 2.87 Å and 2 Si at 3.00 Å.", "n-type limit: 0.61 eV, counted from the conduction-band bottom into the gap. With the Fermi level there, the Ge vacancy (2−) costs nothing. This is with chemical potentials, counted from the elements at 0 K, of 0.00 eV for Ge, −0.54 eV for Si and −0.48 eV for Se, in equilibrium with elemental Ge, solid GeSe from Alexandria and solid SiSe₂ (structure by analogy).", "In that growth, with the Fermi level at the conduction-band bottom, the formation energies, in the order in which the acceptors would pin it, are −1.21 eV for the Ge vacancy (2−), −0.88 eV for Ge on Si (2−), −0.13 eV for Ge on Si (−, spin 1/2), 0.30 eV for Ge on Se (2−), 0.22 eV for the Ge vacancy (−, spin 1/2), 0.56 eV for the Se vacancy (2−), 0.67 eV for Si on Se (2−), 1.07 eV for the Se vacancy (−, spin 1/2) and 1.62 eV for Si on Se (−, spin 1/2). For a lower form of the Se vacancy (2−), the Si vacancy (4−) and interstitial Se (2−) there is only a rough estimate from PBEsol, by which each would pin the Fermi level later. Around the Ge vacancy (2−), its 3 nearest Se (at first 2.52 to 2.58 Å away) move by up to 0.2 Å outwards and 0.2 Å inwards.", "Interstitial Si (4+), interstitial Si (3+), interstitial Ge (4+), interstitial Ge (3+), Se on Si (2+), Se on Si (+) and Si on Ge (3+) are left out, since each doesn't hold that charge here, and takes electrons from the valence band or from distant atoms. Whether a defect holds a charge was tested only in PBEsol or r²SCAN, so a state that is left out might be held with the Fermi level between r²SCAN's band edge and HSE06's. A hole or an electron in a wide orbital that is made of a band's own states is taken to move with that band's edge from r²SCAN to HSE06. The formation energies above include that change, which is 0.56 eV for Si on Ge (2+), 0.28 eV for Si on Ge (+, spin 1/2) and 0.28 eV for the Ge vacancy (−, spin 1/2).", "The remaining notes are on the crystal's structure and ground state.", "At its size, the gap in r²SCAN+rVV10 is typically 20 to 40% too narrow, by our tests, and can be under half the real one."]}, "run_times": {"this_property": ["Our DFT code, r²SCAN single point, 2 runs (10 atoms): 9 s (48 k-points) and 18 s (160 k-points) on 4 vCPUs (Intel Xeon 6975P-C).", "Our DFT code, r²SCAN single point with band energies, 3 runs (10 atoms, 48 k-points): from 9 s (bands at 10 k-points) to 17 s (bands at 31 k-points) on 4 vCPUs (Intel Xeon), summing to 42 s.", "Our DFT code, HSE06 single point with band energies (10 atoms, 96 k-points, bands at 2 k-points): 35 min on 16 vCPUs (AMD EPYC).", "Our DFT code, r²SCAN single point with band energies (10 atoms, 96 k-points, bands at 4 k-points): 15 s on 4 vCPUs (AMD EPYC).", "Our DFT code, r²SCAN DFPT Γ-point phonons, permittivity and Born charges with their ground state (10 atoms, 96 k-points, 324-point k-mesh for the density and further k-points of its own for the field's response): 1.9 min on 16 vCPUs (AMD EPYC).", "pydefect, finite-size charge corrections, 68 runs: 2 to 4 s each on 4 vCPUs, summing to 2.9 min.", "Its runs, timed or not, include those on the perfect crystal, and any on an element, but not those behind its hull of competing phases."]}}